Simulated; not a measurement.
{"formula": "Fe2AlGe", "space_group": "Fm-3m", "property": "phonon-limited electrical resistivity", "method": {"name": "An attempt at harmonic phonons and their coupling to each spin's electrons by linear response in PBEsol, without spin–orbit coupling, and then at the Boltzmann equation with the spins held as they came out, whose result our own script scales to the converged plasma energies", "program": "dft"}, "notes": ["Magnons and disorder of the spins are left out. They add to the resistivity and mix the two spins' currents, the more so the nearer the ordering temperature is, which isn't calculated here.", "These numbers are for spins that are held in order, which can itself make directions differ. If the real crystal orders only below 300 K, or not at all, then at 300 K its current isn't polarised, and any disordered moments may scatter more than the phonons do.", "It's in PBEsol since we don't run r²SCAN's linear response on magnets.", "The remaining notes are on the crystal's structure and ground state.", "r²SCAN puts the magnetic metals Cr, Fe and Co too low in energy beside many of their compounds, so one that has been made can seem unstable, most of all where that element is among its competing phases.", "r²SCAN can give a metal moments that are too large, or that the real one lacks, and can choose the wrong order."], "caution": "Some of these results are doubtful; see the notes after them.", "values": {"resistivity_300K_microohm_cm": null}, "structure": {"cell": {"a": 5.722}, "sites": [["Fe", "8c", 0.25, 0.25, 0.25], ["Al", "4a", 0, 0, 0], ["Ge", "4b", 0.5, 0.5, 0.5]], "relaxed_in": "r²SCAN", "starting_structure": "a calculated one from the Materials Project"}, "ground_state": {"method": "r²SCAN", "program": "dft", "energy_above_hull_meV_per_atom": 198, "magnetic_order": "antiferromagnetic"}, "notes_on_the_results": {"notes": ["No value is given. PBEsol loses or turns 100% of its moments, so the response would be of another state than the ground state's. Either state may be the real one.", "Its moments change by 100% with the smearing and k-points of the linear response, so they are too fragile for it. The run's numbers follow all the same. They may be far off.", "The DFT code relaxed the crystal again in PBEsol, starting from the ground state's magnetic order, where its volume is 3.5% smaller. The moments within its atoms' spheres are 90% below the ground state's, and its net moment is 0.21 μB per formula unit, against the ground state's 0.00. Linear response gave its harmonic phonons and their coupling to each spin's electrons, on a mesh that stands for a supercell 12 Å wide.", "With the spins held as they came out, the Boltzmann equation gives a perfect crystal 12.8 μΩ cm from phonons at 300 K. The mean free path, weighted by the current, is 7.32 nm.", "Carriers, in PBEsol: those of each spin have a plasma energy of 3.43 eV and 0.54 states per eV per atom, with λ = 0.24 and λ_tr = 0.30. λ_tr counts each collision by how much it turns the current.", "The two spins conduct alike along every direction, so the current isn't polarised.", "By Drude's formula, the resistivity is scaled from the plasma energies on the Fermi surface's mesh to the converged ones. On half as many points along each axis of that mesh, it differs by 1%. For any spin that carries much of the current, the full mesh's density of states is within 3% of the converged one. The phonons' own mesh wasn't refined. The phonons were calculated directly at none of the wavevectors that would double the primitive cell, so an instability there could be missed."], "on_the_method": {"known_error": "It leaves out magnons and disorder of the spins, and in our tests it gave 0.24 to 0.79 times the measured resistivities of seven magnets that are ordered at 300 K, and Fe's current a polarisation of 21%, against 77% measured in a film (arXiv:2412.20531). Those runs had passed the checks that this one failed."}}, "run_times": {"this_property": ["PBEsol single point (4 atoms, 6×6×6 k-mesh, spin-polarised): 3 s on 4 vCPUs (AMD EPYC).", "PBEsol relaxation, 2 runs (4 atoms, spin-polarised): 4 s (9×9×9 k-mesh, 6 steps) and 6 s (17×17×17 k-mesh, 4 steps) on 4 vCPUs (AMD EPYC).", "PBEsol DFPT electron–phonon coupling with its ground state and Boltzmann resistivity (4 atoms, 9×9×9 k-mesh, 3×3×3 q-mesh, 24×24×24 fine k- and q-mesh, spin-polarised): 12 min on 16 vCPUs (Intel Xeon).", "Together these used 3.2 vCPU-hours."]}}